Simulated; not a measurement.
{"formula": "Zn3(BO3)(PO4)", "space_group": "P-6", "property": "refractive index and optical absorption", "method": {"name": "r²SCAN by independent particles, moved to HSE06's gap, without excitons, local fields, phonons or spin–orbit coupling", "program": "dft", "known_error": "In our tests on 54 crystals with direct gaps over 1.2 eV, it missed the refractive index measured below the gap by 3% on average, while Abbe numbers were about a quarter too high, and absorption near the edge was often only half the measured."}, "notes": ["The remaining notes are on the crystal's structure and ground state.", "The gap in r²SCAN is typically 20 to 30% too narrow, by our tests."], "structure": {"cell": {"a": 8.431, "c": 13.012}, "sites": [["Zn", "6l", 0.0015, 0.3388, 0.2443], ["Zn", "6l", 0.0217, 0.6952, 0.1175], ["Zn", "6l", 0.3502, 0.3466, 0.3857], ["B", "2g", 0, 0, 0.2151], ["B", "2h", "1/3", "2/3", 0.2238], ["B", "2i", "2/3", "1/3", 0.3063], ["P", "3j", 0.371, 0.0226, 0], ["P", "3k", 0.0205, 0.3217, 0.5], ["O", "3j", 0.1751, 0.3807, 0], ["O", "3j", 0.3053, 0.1623, 0], ["O", "3k", 0.066, 0.5235, 0.5], ["O", "3k", 0.373, 0.1874, 0.5], ["O", "6l", 0.0999, 0.2866, 0.4015], ["O", "6l", 0.1884, 0.1105, 0.214], ["O", "6l", 0.2144, 0.7338, 0.2264], ["O", "6l", 0.4828, 0.0497, 0.0987], ["O", "6l", 0.5659, 0.4204, 0.3053]], "relaxed_in": "r²SCAN", "starting_structure": "a measured one from the Crystallography Open Database"}, "values": {"refractive_index_at_long_wavelengths": 1.7, "electronic_permittivity": 2.88, "refractive_index_at_589_nm": 1.71, "refractive_index_at_589_nm_by_polarisation": {"across c": 1.72, "along c": 1.7}, "birefringence_at_long_wavelengths": 0.023, "birefringence_at_589_nm": 0.025, "abbe_number": 64, "onset_of_direct_absorption_at_1_per_μm_eV": 6.09, "onset_above_band_gap_eV": 0.91, "onset_of_direct_absorption_at_10_per_μm_eV": 7.14, "direct_absorption_at_589_nm_per_μm": 0, "efficiency_of_an_ideal_solar_cell_0.5_μm_thick_by_direct_absorption_percent": 0.0}, "ground_state": {"method": "r²SCAN", "program": "dft", "energy_above_hull_meV_per_atom": 4, "magnetic_order": "none"}, "notes_on_the_results": {"notes": ["Every transition is moved up by 1.37 eV, which makes the least direct gap 5.29 eV, as in HSE06. The band gap in HSE06 is 5.18 eV, and without phonons nothing is absorbed between the two.", "The transition across r²SCAN's least direct gap, at Γ, is forbidden or nearly so: its Kane energy 2|p|²/m is under 0.01 eV. The first transition at that point whose mean Kane energy is 1 eV or more lies 0.81 eV higher.", "Direct absorption that is under 1 per μm, but can still matter in a thick piece, begins at the least direct gap of 5.29 eV.", "Some polarisation reaches 1 per μm at 6.07 eV, and at 6.37 eV all of them do, a spread of 0.30 eV. By axis, it is first reached at 6.07 eV across c and 6.37 eV along c.", "The onsets share the error of HSE06's gap. In our tests on crystals other than halides to which it gave 4 to 6 eV, HSE06 missed 14 measured band gaps by 0.4 eV on average, nearly always too narrow, and 28 edges of absorption by as much, either way."]}, "run_times": {"this_property": ["HSE06 single point with band energies (72 atoms, 18 k-points, bands at 2 k-points): 1.7 min on 32 vCPUs (AMD EPYC).", "r²SCAN single point with independent-particle optics (72 atoms, 48 k-points, 443 bands, k·p interpolation between the k-points): 1.8 min on 16 vCPUs (AMD EPYC).", "r²SCAN single point with independent-particle optics (72 atoms, 48 k-points, 1 k-point for the optics, 113 empty bands): 82 s on 16 vCPUs (AMD EPYC).", "Together these used 1.8 vCPU-hours."]}}